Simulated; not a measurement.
{"formula": "Zr2NiZn3", "space_group": "P6_3/mmc", "property": "optical response and colour of a metal", "method": {"name": "r²SCAN", "program": "dft", "known_error": "In our tests on 21 metals, its reflectance near 633 nm missed the measured one by 4 percentage points in the median, but by 19 to 28 in copper, TiN and AuAl₂, and in an earlier test by 38 in VN."}, "notes": ["The spectrum is that of independent particles, without local fields or spin–orbit coupling. The free electrons' damping isn't calculated, but taken as 0.1 eV. The transitions between bands are smeared by 0.1 eV, and their lifetimes, which would smooth peaks and dips, are left out.", "A reflectance is a flat surface's at normal incidence, and the colour is that of its mirror reflection in daylight. They and ε are means over polarisations. The film is free-standing and has that mean ε, and the sunlight is AM1.5G. The sphere is far smaller than the wavelength, and a value for a range is a mean over photon energy.", "These are the figures of the magnetic order that is given, and can change much with that order. The plasma energy and colour can be far off if the moments are false.", "The lowest plasmon is taken as the first energy at which ε₁ rises through zero with an ε₂ under 2, or under 5 if that zero is sharp. The strongest peak of energy loss can lie far higher. Over 8 eV ε₁ often grazes zero, so the plasmon can be many eV wide, and another zero could have counted. Its energy hasn't been tested against measurement.", "The remaining notes are on the crystal's structure and ground state.", "r²SCAN can give a metal moments that are too large, or that the real one lacks, and can choose the wrong order."], "structure": {"cell": {"a": 5.135, "c": 8.311}, "sites": [["Zr", "4f", "1/3", "2/3", 0.0591], ["Ni", "2a", 0, 0, 0], ["Zn", "6h", 0.8344, 0.6688, 0.25]], "relaxed_in": "r²SCAN", "starting_structure": "a calculated one from the Alexandria database"}, "values": {"unscreened_plasma_energy_of_free_electrons_eV": 3.58, "least_unscreened_plasma_energy_over_polarisations_eV": 2.91, "polarisation_of_plasmon_and_onset": "across c", "lowest_plasmon_eV": 15.21, "interband_onset_eV": null, "reflectance_percent": {"450 nm": 51, "550 nm": 52, "633 nm": 58, "650 nm": 59}, "permittivity_at_633_nm": {"ε1": -5.3, "ε2": 18}, "interband_ε2": {"0.5 eV": 62, "0.75 eV": 58, "1 eV": 45, "1.25 eV": 33, "1.5 eV": 28, "2 eV": 17, "3 eV": 11, "5 eV": 6.7}, "plasmonic_quality_−ε1/ε2_at_633_nm": 0.3, "colour_CIELAB": {"L*": 78, "a*": 3, "b*": 3, "C*": 4}, "sunlight_absorbed_by_an_opaque_piece_percent": 40, "daylight_through_a_10_nm_film_percent": 27, "width_of_hyperbolic_range_eV": 0.0, "absorption_of_a_small_sphere_in_water_um2_per_um3": {"400 to 700 nm": 18, "700 to 1350 nm": 4.8}, "mean_interband_ε2_from_800_to_2500_nm": 45}, "ground_state": {"method": "r²SCAN", "program": "dft", "energy_above_hull_meV_per_atom": 59, "magnetic_order": "ferromagnetic"}, "notes_on_the_results": {"notes": ["The free electrons' plasma energy is 3.58 eV (3.9 across c and 2.9 along c). The plasmon is given for light polarised across c, where the crystal conducts best. That polarisation's ε₁ first rises through zero at 4.91 eV, but with an ε₂ of 7.1 that is too damped to count as a plasmon. The lowest zero that is sharp, or has little loss, is the plasmon at 15.21 eV.", "Up to 8 eV, the mean ε₂ of the transitions between bands has a local peak of 9.7 at 6.0 eV. For light polarised across c, the ε₂ of the transitions between bands is already over 1 at 0.3 eV, the lowest energy that is looked at, so no onset is given. A clear window, in which it stays under 1 just above the plasmon, is looked for only where the plasmon lies under 5 eV.", "At 633 nm, depending on the polarisation, it reflects 56% across c and 62% along c, a contrast of 6 points.", "The absorption of a small sphere of it in water has no strong, clear peak between 0.5 and 5 eV, but rises to 67 μm² per μm³ by 5 eV. The sphere's plasmon needs ε₁ near −3.5 and a small ε₂.", "From 0.36 eV to 1.00 eV, ε₁ is negative for one polarisation and positive for another, and that is the widest of several such stretches. But to count as hyperbolic it has to be larger in size than ε₂ in both, and no such range is 0.05 eV wide. Within that stretch it comes nearest at 0.81 eV, where ε is −12 + 58i across c and 12 + 60i along c."]}, "run_times": {"this_property": ["r²SCAN single point with independent-particle optics (12 atoms, 864 k-points, 172 bands, k·p interpolation between the k-points, spin-polarised): 87 s on 16 vCPUs (AMD EPYC)."]}}